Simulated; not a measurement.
{"formula": "Sr4AlSb4", "space_group": "P4_2/nmc", "property": "electric field gradients and quadrupole couplings", "method": {"name": "r²SCAN+rVV10", "program": "dft", "known_error": "In our tests on 74 crystals, 83 quadrupole couplings of various elements lay typically 10% from the measured ones, and within 25% four times in five, though small ones can be far off."}, "notes": ["The gradients are for atoms at rest. Vzz is the tensor's principal value of largest size. A coupling is the size of eQVzz/h, for the isotope's tabulated quadrupole moment Q (Stone, IAEA, INDC(NDS)-0833, 2021).", "Spin–orbit coupling is left out, which can move the gradients at and beside Sb. In our tests it moved some heavy elements' by next to nothing, and Bi's in Bi₂Se₃ by over half."], "caution": "Some of these results are doubtful; see the notes after them.", "structure": {"origin_choice": 2, "cell": {"a": 9.521, "c": 6.893}, "sites": [["Sr", "8g", 0.25, 0.0157, 0.5538], ["Al", "2a", 0.75, 0.25, 0.75], ["Sb", "8g", 0.25, 0.5134, 0.039]], "relaxed_in": "r²SCAN+rVV10", "starting_structure": "a calculated one from the Alexandria database"}, "values": {"sites": {"Sr": {"Vzz_1e21_V_per_m2": -1.78, "asymmetry": 0.38, "isotope": "87Sr", "quadrupole_coupling_size_MHz": 13.1, "highest_NQR_line_MHz": 2.16}, "Al": {"Vzz_1e21_V_per_m2": 0.27, "asymmetry": 0.0, "isotope": "27Al", "quadrupole_coupling_size_MHz": 0.959, "highest_NQR_line_MHz": 0.288}, "Sb": {"Vzz_1e21_V_per_m2": 13.9, "asymmetry": 0.34, "Vzz_axis": "towards a neighbouring Al", "isotope": "121Sb", "quadrupole_coupling_size_MHz": 183, "highest_NQR_line_MHz": 53.7}}}, "ground_state": {"method": "r²SCAN+rVV10", "program": "dft", "energy_above_hull_meV_per_atom": 47, "magnetic_order": "none"}, "notes_on_the_results": {"notes": ["By Löwdin's projections, Sb's p orbital along the axis of Vzz holds 1.14 electrons, and the two across it 1.36 each on average. These counts move charge from anions to cations, so they compare only between sites with like neighbours, and to about 0.03 electron. In our tests such counts followed large changes of a gradient, but not always those of about 10%.", "At Sr and Al, a coarser mesh of k-points may change the gradient by up to a quarter, or by 0.04 × 10²¹ V/m² where it is small."]}, "run_times": {"this_property": ["r²SCAN+rVV10 single point with electric field gradients, 2 runs (18 atoms): 12 s (144 k-points) and 27 s (300 k-points) on 16 vCPUs.", "r²SCAN+rVV10 single point (18 atoms, 144 k-points): 22 s on 16 vCPUs (Intel Xeon).", "Together these used 16 vCPU-minutes."]}}